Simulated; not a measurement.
{"material": "amorphous SnO₂", "defect": "holes trapped by the film itself, singly and as a closed-shell pair", "method": "These results are calculated by density functional theory, in the hybrid HSE06 unless a key names another functional. The film is modelled by 6 periodic cells, with no surface, which were chosen from 8 for a low energy and a wide gap. First the learned potential PET-MAD-S 1.6 quenched them from the melt at about 60 K/ps, with springs to keep hot anions from pairing. r²SCAN then aged each by keeping whichever of over 100 local disturbances lowered it, and r²SCAN+rVV10 relaxed it to zero stress. Plain r²SCAN then relaxed its atoms once more. Each site is one cell, with the deepest trap that was found in it at each charge. A pair can lie elsewhere than a single carrier, or switch several bonds, so U needn't be one trap's. Our plane-wave PAW DFT code relaxed each charge at fixed volume and spin, first in r²SCAN (500 eV) from distorted starts and from the neighbouring charges' structures, and then in HSE06 (450 eV) from the best of those, at the k-point (¼, ¼, ¼), with Γ too for the band edges. Spin–orbit coupling and zero-point motion are left out. Charged cells have Kumagai and Oba's correction, and vertical levels that of Gake et al., both in our own code, with the film's dielectric constants from perturbation theory in r²SCAN, at Γ in one to three of its cells.", "known_error": "In our tests, mostly on vacancies, H and main-group guests in oxides and nitrides, a site's thermodynamic level in HSE06 moved by 0.05 eV in VASP at the same structures (root mean square), by 0.2 in a cell four times as large, and by 0.2 with 60% more starts, which moved a mean of six sites by 0.1. Most hardly moved, and a few by 1 eV or more. Those starts moved HSE06's vertical levels by 0.4 eV, and formation energies in both HSE06 and r²SCAN by 0.2, apart from two sites in Si₃N₄. Where we compared them, HSE06's gaps of such cells lay from about 1.5 eV under measured ones (SiO₂ and AlN) to about 1 over (Nb₂O₅), so whether a level near an edge is in a real film's gap isn't settled.", "check_against_measurements": "In HSE06, eleven vertical levels in amorphous oxides were 0.9 eV from measured absorption, photoemission and detrapping energies (root mean square), which misses our bar of 0.6, though an absorption also has the attraction that these leave out. The error in a change was 1.2 eV, against 2.1 for predicting none. HSE06's thermodynamic levels in two silicate glasses failed against redox potentials in melts: under 80% of pairs were in order, and changes were worse than predicting none. A melt compensates each charge and these cells don't, and the errors follow the defect's charge, by about 1 eV for each unit.", "definitions": "A level is the Fermi level at which two relaxed charges are equal in energy, whatever barrier lies between them. A vertical level keeps the atoms of its first charge, and has no attraction between electron and hole. Each method's edges are its own highest filled and lowest empty levels of the same cell with nothing added. They can be tail states, and they and the film's own traps can lie on the miscoordinated atoms that a fast quench leaves. U is the level at which a charge gains an electron less that at which it loses one. A carrier counts as spread if under about half of it lies in a sphere of 15 atoms' volume. So small a cell can't hold a shallow, hydrogen-like state. A state with no unpaired electron is spin-restricted. Each method has its own state of each charge, which is the lowest that it found, except that one with a spread carrier has to be 0.7 eV lower to count. Charges that weren't tried can be lower, as the film itself can trap further carriers. A bond is any contact within 0.45 Å of the covalent radii's sum that no third atom bridges at over 80°. An atom's spin or share is that in its Voronoi cell.", "charges_tried": ["+2", "+1", "0"], "site": "5 of 6", "the_host_cells_atoms_by_number_of_bonds_in_r2scan": {"O": {"2": 4, "3": 64, "4": 2}, "Sn": {"5": 5, "6": 27, "7": 3}}, "structure_before_relaxing_made_from_the_r2scan_host": {"lattice_angstrom": [[10.999, 0.039, -0.393], [0.041, 11.011, -0.173], [-0.396, -0.174, 11.246]], "positions_angstrom": {"O1": [5.16, 1.58, 5.37], "O2": [10.56, 9.31, 7.0], "O3": [10.29, 1.19, 9.83], "O4": [6.79, 6.01, 6.12], "O5": [5.64, 6.59, 3.9], "O6": [10.06, 11.08, 2.39], "O7": [3.19, 2.37, 7.11], "O8": [4.18, -0.29, 0.01], "O9": [5.4, 4.5, 10.66], "O10": [1.7, 9.64, 9.45], "O11": [12.05, 3.11, 1.48], "O12": [3.47, 4.23, 0.75], "O13": [0.71, -0.47, 5.61], "O14": [5.01, 7.01, 1.04], "O15": [10.18, 3.04, 3.73], "O16": [3.31, -0.36, 6.26], "O17": [2.47, 1.65, 10.65], "O18": [0.28, 3.88, 10.77], "O19": [10.92, 8.22, 2.92], "O20": [6.05, 0.03, 3.62], "O21": [4.63, 1.61, 9.23], "O22": [2.58, 7.55, 3.49], "O23": [3.5, 5.84, 5.89], "O24": [7.61, 5.75, 9.21], "O25": [5.0, 4.12, 6.96], "O26": [7.13, 2.93, 7.79], "O27": [7.72, 1.89, 2.9], "O28": [1.8, 4.01, 5.3], "O29": [8.83, 4.14, 5.63], "O30": [1.65, 6.18, 11.36], "O31": [4.66, 9.42, 1.79], "O32": [8.1, 6.83, 0.45], "O33": [9.49, 3.71, 8.27], "O34": [7.95, 8.96, 8.23], "O35": [3.22, 4.44, 9.3], "O36": [4.24, 3.69, 3.84], "O37": [2.08, 5.08, 2.97], "O38": [7.77, 4.01, 1.56], "O39": [9.13, 8.02, 5.48], "O40": [1.6, 7.79, 5.93], "O41": [6.19, 11.22, 7.11], "O42": [0.93, 4.31, 7.7], "O43": [1.56, 1.57, 4.4], "O44": [6.83, 9.16, 5.61], "O45": [9.15, 0.39, 7.73], "O46": [7.7, 10.98, 0.9], "O47": [7.83, 8.57, 2.98], "O48": [0.97, 6.83, 8.59], "O49": [8.4, 6.04, 3.49], "O50": [4.33, 9.01, 4.5], "O51": [-0.01, 5.86, 5.43], "O52": [10.19, 6.53, 10.22], "O53": [1.21, 0.37, 1.1], "O54": [1.89, 8.91, 0.87], "O55": [4.59, 9.71, 8.84], "O56": [9.59, 6.15, 7.47], "O57": [-0.06, 1.91, 6.45], "O58": [7.27, 0.79, 9.9], "O59": [8.19, 2.99, 10.65], "O60": [1.47, 0.69, 8.34], "O61": [5.68, 2.21, 1.03], "O62": [6.97, 8.93, -0.85], "O63": [1.99, 10.18, 3.09], "O64": [9.65, 8.79, 0.7], "O65": [3.67, 1.5, 2.64], "O66": [10.3, 5.55, 1.67], "O67": [3.43, 7.5, 10.03], "O68": [6.59, 3.73, 4.27], "O69": [8.82, 11.02, 4.71], "O70": [10.29, 9.07, 9.7], "Sn71": [8.4, 3.98, 3.48], "Sn72": [6.51, 10.19, 8.89], "Sn73": [2.29, 9.3, 4.84], "Sn74": [1.85, 6.11, 4.68], "Sn75": [5.34, 10.54, 5.31], "Sn76": [7.97, 4.87, 7.37], "Sn77": [5.09, 8.84, -0.18], "Sn78": [0.31, 9.62, 1.94], "Sn79": [-0.17, 5.15, 9.22], "Sn80": [7.42, 7.38, 4.67], "Sn81": [8.59, 1.99, 8.88], "Sn82": [2.4, 3.07, 3.42], "Sn83": [10.82, 3.91, 5.6], "Sn84": [-0.12, -0.47, 9.06], "Sn85": [3.07, -0.22, 1.71], "Sn86": [10.83, 7.4, 6.47], "Sn87": [3.59, 5.68, 10.91], "Sn88": [5.25, 4.98, 5.13], "Sn89": [5.58, 2.09, 3.35], "Sn90": [7.99, 10.62, 2.82], "Sn91": [7.33, 4.84, 11.03], "Sn92": [1.1, 7.9, 10.33], "Sn93": [2.93, 4.38, 7.31], "Sn94": [3.11, 0.05, 9.41], "Sn95": [8.58, 7.84, 10.12], "Sn96": [8.66, 9.8, 6.38], "Sn97": [4.52, 3.03, -0.44], "Sn98": [9.34, 7.26, 2.1], "Sn99": [-0.47, 0.97, 4.65], "Sn100": [4.43, 7.76, 2.85], "Sn101": [1.85, 1.08, 6.4], "Sn102": [1.06, 2.13, 0.14], "Sn103": [5.31, 2.14, 7.32], "Sn104": [7.63, 1.91, 0.76], "Sn105": [12.01, 5.13, 0.87]}}, "gap_in_hse06_ev": 2.3, "gap_in_r2scan_ev": 1.23, "levels": [{"charges": "+2/+1", "above_valence_edge_in_hse06_ev": 1.92, "below_conduction_edge_in_hse06_ev": 0.38, "above_valence_edge_in_r2scan_ev": 0.83}, {"charges": "+1/0", "above_valence_edge_in_hse06_ev": 0.88, "below_conduction_edge_in_hse06_ev": 1.42, "above_valence_edge_in_r2scan_ev": 0.12}, {"charges": "+2/0", "above_valence_edge_in_hse06_ev": 1.4, "below_conduction_edge_in_hse06_ev": 0.9, "above_valence_edge_in_r2scan_ev": 0.48}], "vertical_levels": [{"from_charge": "+1", "to_charge": "0", "above_valence_edge_in_hse06_ev": 2.27, "below_conduction_edge_in_hse06_ev": 0.03}], "u_by_charge_in_hse06_ev": {"+1": -1.04}, "states_in_hse06": [{"charge": "+2", "unpaired_electrons": 0, "carriers": "bound", "lowest_of_the_charges_tried_at_fermi_levels": "below 1.40 eV", "correction_included_in_hse06_ev": 0.44, "new_bonds_between_anions": ["O64–O70 at 1.43 Å"], "trapped_pairs": [{"what": "two holes, in a new bond", "mainly_on": [{"atom": "O64", "bonds": "O at 1.43, Sn at 2.23, Sn at 2.29 Å"}, {"atom": "O70", "bonds": "O at 1.43, Sn at 2.10, Sn at 2.22 Å"}]}], "unpaired_electrons_tried_in_either_method": [0], "starts": {"HSE06": 2, "r²SCAN": 18}, "largest_force_ev_per_angstrom": 0.021, "relaxed_positions_of_atoms_that_moved_over_0.15_angstrom": {"O19": [10.68, 8.25, 2.34], "O27": [7.66, 1.91, 2.71], "O33": [9.43, 3.74, 8.41], "O38": [7.55, 4.37, 1.72], "O46": [7.6, 10.71, 0.96], "O49": [8.48, 6.0, 3.66], "O52": [10.1, 6.64, 10.13], "O59": [8.03, 2.89, 10.79], "O62": [6.85, 8.8, -0.96], "O64": [9.92, 9.39, -0.35], "O70": [10.44, 9.22, 9.8], "Sn78": [0.31, 9.77, 1.74], "Sn84": [-0.07, -0.34, 8.99], "Sn92": [1.28, 7.93, 10.28], "Sn95": [8.33, 7.57, 9.85], "Sn98": [9.19, 7.05, 2.12], "Sn104": [7.49, 1.6, 0.64]}}, {"charge": "+1", "unpaired_electrons": 1, "carriers": "bound", "correction_included_in_hse06_ev": 0.13, "atoms_with_most_spin": [{"atom": "O19", "spin": 0.92, "bonds": "Sn at 2.17, Sn at 2.20 Å"}], "other_minima": [{"uncorrected_energy_over_this_in_hse06_ev": 0.06, "unpaired_electrons": 1}, {"uncorrected_energy_over_this_in_hse06_ev": 0.24, "unpaired_electrons": 1}, {"uncorrected_energy_over_this_in_hse06_ev": 0.3, "unpaired_electrons": 1}], "unpaired_electrons_tried_in_either_method": [1], "starts": {"HSE06": 6, "r²SCAN": 9}, "largest_force_ev_per_angstrom": 0.044, "relaxed_positions_of_atoms_that_moved_over_0.15_angstrom": {"O19": [10.87, 8.36, 3.03], "O30": [1.67, 6.24, 11.22], "O37": [2.26, 5.07, 3.0], "O38": [7.96, 4.02, 1.53], "O52": [10.15, 6.65, 10.13], "O66": [10.73, 5.94, 1.8], "O67": [3.63, 7.5, 9.93], "O70": [10.21, 9.22, 9.77], "Sn78": [0.29, 9.78, 1.82], "Sn92": [0.93, 7.94, 10.32], "Sn105": [12.26, 5.17, 0.87]}}, {"charge": "0", "unpaired_electrons": 0, "lowest_of_the_charges_tried_at_fermi_levels": "above 1.40 eV", "unpaired_electrons_tried_in_either_method": [0], "starts": {"HSE06": 2, "r²SCAN": 4}, "largest_force_ev_per_angstrom": 0.009}]}